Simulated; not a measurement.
{"formula": "Ba4Nb2O9", "space_group": "P6_3/m", "property": "point defect", "of": {"defect": "interstitial O"}, "method": {"name": "HSE06 supercell at one k-point, with the atoms held where r²SCAN left them after a search in PBEsol, and corrected for its size", "program": "VASP 6.6.1, with our DFT code for the band gap and the permittivities, and pydefect 0.10.1 for the correction", "known_error": "This sort of defect wasn't checked systematically, but donors' levels deeper than 0.1 eV were 0.3 eV from measured ones on average, and anion vacancies' 0.5 eV."}, "notes": ["Charges from 0 to −2 were calculated, in a supercell of 90 atoms whose images lie 10.5 Å apart. There, at one mean-value k-point, away from Γ, VASP relaxed nine defect structures with PBEsol, and then, with r²SCAN, the best at each charge that the defect held. A relaxation stops, often at its first step in the second functional, once it is predicted to gain under 4 meV more in the first or 8 meV in the second, and that gain is counted. One that runs out of steps may have up to 50 meV left. The size correction (after Kumagai and Oba) uses a static permittivity of 13 to 21 by axis.", "Only its likeliest places were calculated, so a lower one may have been missed. Only the nearest neighbours are listed, so longer bonds may be left out.", "In such a compound of Nb, HSE06's gap may be too wide as well as too narrow, and the levels' depths err with it.", "The remaining notes are on the crystal's structure and ground state.", "In a wide-gap oxide of Ti, V, Nb, Ta, Mo or W, the gap in r²SCAN is typically 0 to 15% below the measured edge of absorption, by our tests."], "caution": "Some of these results are doubtful; see the notes after them.", "structure": {"cell": {"a": 6.089, "c": 16.547}, "sites": [["Ba", "2a", 0, 0, 0.25], ["Ba", "2b", 0, 0, 0], ["Ba", "4f", "1/3", "2/3", 0.1351], ["Nb", "4f", "1/3", "2/3", 0.6591], ["O", "6h", 0.4733, 0.0431, 0.25], ["O", "12i", 0.1101, 0.3553, 0.6088]], "relaxed_in": "r²SCAN", "starting_structure": "a calculated one from the Materials Project"}, "values": {"host_band_gap_eV": 5.16, "stable_charges": [0, -2], "further_charges_may_be_stable": true, "transition_levels": [{"charges": "0/-2", "above_valence_band_eV": 2.35, "below_conduction_band_eV": 2.8}]}, "ground_state": {"method": "r²SCAN", "program": "our DFT code", "energy_above_hull_meV_per_atom": 0, "magnetic_order": "none"}, "notes_on_the_results": {"notes": ["VASP then ran HSE06 on three of the defect's structures and on the perfect cell, with the atoms held. Those are the states that were stable in r²SCAN or might become so, and the hybrid hasn't tested any other charge. The valence-band top is the perfect cell's highest level, moved by r²SCAN's step from its k-point to the true top, and the gap of 5.2 eV is HSE06's by our DFT code.", "As the Fermi level rises through the gap, the defect's charge goes from 0 to −2. (0/−2) lies 2.35 eV above the valence-band top and 2.80 eV below the conduction-band bottom. It takes more than one electron at once (negative U), and there the charge −1 lies 0.28 eV higher. No positive state was found to be stable in the gap.", "Counting from the valence-band top, the study from r²SCAN's energies, in the same gap, has (0/−2) at 2.20 eV.", "At a charge of −2, it has 1 Nb at 1.95 Å and 2 Ba at 2.67 to 2.78 Å. At a charge of 0, it has 1 O at 1.51 Å.", "At a charge of 0, HSE06 leaves a force of 1.1 eV/Å, net of any in the perfect cell, on an atom, so that state might gain up to some tenths of an eV by relaxing.", "No run was made at a positive charge, since the search stops where PBEsol shows no level of the defect's own for more holes, so such a state isn't ruled out."]}, "run_times": {"this_property": ["Our DFT code, r²SCAN single point (30 atoms, 32 k-points): 15 s on 4 vCPUs (AMD EPYC).", "Our DFT code, HSE06 single point with band energies (30 atoms, 18 k-points, bands at 1 k-point): 1.8 min on 16 vCPUs (AMD EPYC).", "Our DFT code, r²SCAN single point with band energies (30 atoms, 50 k-points, bands at 4 k-points): 17 s on 4 vCPUs (AMD EPYC).", "Our DFT code, r²SCAN DFPT Γ-point phonons, permittivity and Born charges with their ground state (30 atoms, 32 k-points, further k-points of its own for the field's response): 1.8 min on 16 vCPUs (AMD EPYC).", "pydefect, finite-size charge corrections, 8 runs: 2 to 3 s each on 4 vCPUs (AMD EPYC), summing to 21 s.", "Its runs, timed or not, include those on the perfect crystal, and the semilocal search for the defect's structures."]}}